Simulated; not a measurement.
{"formula": "Sc2AgSn4", "space_group": "I4/mmm", "property": "optical response and colour of a metal", "method": {"name": "r²SCAN", "program": "dft", "known_error": "In our tests on 21 metals, its reflectance near 633 nm missed the measured one by 4 percentage points in the median, but by 19 to 28 in copper, TiN and AuAl₂, and in an earlier test by 38 in VN."}, "notes": ["The spectrum is that of independent particles, without local fields or spin–orbit coupling. The free electrons' damping isn't calculated, but taken as 0.1 eV. The transitions between bands are smeared by 0.1 eV, and their lifetimes, which would smooth peaks and dips, are left out.", "A reflectance is a flat surface's at normal incidence, and the colour is that of its mirror reflection in daylight. They and ε are means over polarisations. The film is free-standing and has that mean ε, and the sunlight is AM1.5G. The sphere is far smaller than the wavelength, and a value for a range is a mean over photon energy.", "The lowest plasmon is taken as the first energy at which ε₁ rises through zero with an ε₂ under 2, or under 5 if that zero is sharp. The strongest peak of energy loss can lie far higher. Over 8 eV ε₁ often grazes zero, so the plasmon can be many eV wide, and another zero could have counted. Its energy hasn't been tested against measurement.", "The remaining notes are on the crystal's structure and ground state.", "r²SCAN puts grey tin, the reference for Sn, about 0.1 eV per atom too far below white tin, the metal (against the real difference in Mehl et al., arXiv:2010.07168). So a metal's formation energy can be about 0.1 eV too high for each Sn atom, as our fit to measured intermetallics also finds, with a wide scatter. That changes its energy above the hull only where elemental Sn is a competing phase."], "structure": {"cell": {"a": 6.256, "c": 8.556}, "sites": [["Sc", "4c", 0, 0.5, 0], ["Ag", "2a", 0, 0, 0], ["Sn", "8f", 0.25, 0.25, 0.25]], "relaxed_in": "r²SCAN", "starting_structure": "a calculated one from the Alexandria database"}, "values": {"unscreened_plasma_energy_of_free_electrons_eV": 5.41, "least_unscreened_plasma_energy_over_polarisations_eV": 4.58, "polarisation_of_plasmon_and_onset": "across c", "lowest_plasmon_eV": 13.83, "interband_onset_eV": null, "reflectance_percent": {"450 nm": 58, "550 nm": 62, "633 nm": 61, "650 nm": 61}, "permittivity_at_633_nm": {"ε1": -5.8, "ε2": 25}, "interband_ε2": {"0.5 eV": 24, "0.75 eV": 24, "1 eV": 27, "1.25 eV": 36, "1.5 eV": 33, "2 eV": 24, "3 eV": 12, "5 eV": 7.6}, "plasmonic_quality_−ε1/ε2_at_633_nm": 0.23, "colour_CIELAB": {"L*": 83, "a*": -1, "b*": 3, "C*": 3}, "sunlight_absorbed_by_an_opaque_piece_percent": 37, "daylight_through_a_10_nm_film_percent": 20, "width_of_hyperbolic_range_eV": 0.0, "absorption_of_a_small_sphere_in_water_um2_per_um3": {"400 to 700 nm": 15, "700 to 1350 nm": 4.4}, "mean_interband_ε2_from_800_to_2500_nm": 29}, "ground_state": {"method": "r²SCAN", "program": "dft", "energy_above_hull_meV_per_atom": 83, "magnetic_order": "none"}, "notes_on_the_results": {"notes": ["The free electrons' plasma energy is 5.41 eV (5.8 across c and 4.6 along c). The plasmon is given for light polarised across c, where the crystal conducts best. That polarisation's ε₁ first rises through zero at 1.06 eV, but with an ε₂ of 38 that is too damped to count as a plasmon. The lowest zero that is sharp, or has little loss, is the plasmon at 13.83 eV.", "Up to 8 eV, the mean ε₂ of the transitions between bands has a local peak of 38 at 1.3 eV. For light polarised across c, the ε₂ of the transitions between bands is already over 1 at 0.3 eV, the lowest energy that is looked at, so no onset is given. A clear window, in which it stays under 1 just above the plasmon, is looked for only where the plasmon lies under 5 eV.", "At 633 nm, by axis, ε is −8.5 + 27i across c and −0.38 + 20i along c. Depending on the polarisation, it reflects 65% across c and 54% along c, a contrast of 11 points.", "The absorption of a small sphere of it in water has no strong, clear peak between 0.5 and 5 eV, but rises to 77 μm² per μm³ by 5 eV. The sphere's plasmon needs ε₁ near −3.5 and a small ε₂.", "From 3.04 eV to 4.39 eV, ε₁ is negative for one polarisation and positive for another, and that is the widest of several such stretches. But to count as hyperbolic it has to be larger in size than ε₂ in both, and no such range is 0.05 eV wide. Within that stretch it comes nearest at 4.20 eV, where ε is −5.5 + 8.2i across c and 1.8 + 11i along c."]}, "run_times": {"this_property": ["r²SCAN single point with independent-particle optics (7 atoms, 7×7×7 k-mesh, 108 bands, k·p interpolation between the k-points): 31 s on 4 vCPUs (AMD EPYC)."]}}